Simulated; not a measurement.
{"formula": "MnIr2Al3", "space_group": "P4/mmm", "property": "magnetic moments under pressure", "method": {"name": "r²SCAN, from cells of slightly less and more volume with the shape and atoms relaxed, at 0 K", "program": "dft", "known_error": "In our tests of r²SCAN on three strongly magnetic metals, the net moment's fall with pressure was within 12% of the measured one in two of them, but three times too small in YFe₂, and in 29 crystals whose d ln m/d ln V was 1 or more, another meta-GGA found no magnetic order in half, and typically differed by a factor of two in the rest."}, "notes": ["The values leave out spin–orbit coupling.", "The remaining notes are on the crystal's structure and ground state.", "r²SCAN can give a metal moments that are too large, or that the real one lacks, and can choose the wrong order."], "caution": "The crystal's structure or ground state is in some doubt; see the notes after the results.", "values": {"log_moment_slope_with_log_volume": 1.57, "hydrostatic_bulk_modulus_GPa": 166}, "structure": {"cell": {"a": 2.926, "c": 9.506}, "sites": [["Mn", "1a", 0, 0, 0], ["Ir", "2g", 0, 0, 0.3373], ["Al", "1d", 0.5, 0.5, 0.5], ["Al", "2h", 0.5, 0.5, 0.1735]], "relaxed_in": "r²SCAN", "starting_structure": "a calculated one from the Alexandria database"}, "ground_state": {"method": "r²SCAN", "program": "dft", "energy_above_hull_meV_per_atom": 64, "magnetic_order": "antiferromagnetic", "kind_of_order_is_decided_in_this_method": false}, "notes_on_the_results": {"notes": ["With 2% less and more volume (steps of 0.02 in ln V), and the shape and atoms relaxed, in the same magnetic order, the pressure changes by +3.45 and −3.17 GPa, which is a bulk modulus of 166 GPa. Each 1% of volume changes a by 0.23% and c by 0.55%.", "The integral of the spin density's size, which is 0.58 μB per atom, changes by −3.30% when squeezed and by +2.98% when stretched, so d ln m/d ln V is 1.57.", "The remaining notes are on the crystal's structure and ground state.", "The magnetic order is undecided, since the lowest states are too close to rank with confidence."]}, "run_times": {"this_property": ["r²SCAN relaxation in a fixed cell, 5 runs (12 atoms, 576 k-points, spin-polarised): from 13 s (2 steps) to 49 s (4 steps) on 16 vCPUs (Intel Xeon), summing to 2.1 min."]}}